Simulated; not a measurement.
{"formula": "Er2Ge2O7", "space_group": "P4_12_12", "property": "point defect", "of": {"defect": "Ge on Er's site"}, "method": {"name": "HSE06 supercell at one k-point, with the atoms held where r²SCAN left them after a search in PBEsol, and corrected for its size", "program": "VASP 6.6.1, with our DFT code for the band gap and the permittivities, and pydefect 0.10.1 for the correction"}, "notes": ["Charges from +1 to −1 were calculated, in a supercell of 88 atoms whose images lie 9.6 Å apart. There, at one mean-value k-point, away from Γ, VASP relaxed eleven defect structures with PBEsol, and then, with r²SCAN, the best at each charge that the defect held. A relaxation stops, often at its first step in the second functional, once it is predicted to gain under 4 meV more in the first or 8 meV in the second, and that gain is counted. One that runs out of steps may have up to 50 meV left. The size correction (after Kumagai and Oba) uses a static permittivity of 10.1 to 11.7 by axis.", "Only the nearest neighbours are listed, so longer bonds may be left out.", "The remaining notes are on the crystal's structure and ground state.", "A real form can lie above another if it is made at high pressure or temperature. DFT can also misrank two forms, as r²SCAN puts rutile above anatase, and hcp Co above bcc.", "Er is calculated as trivalent, with its 4f electrons held in the core, so their moment and levels are left out. Its PAW file is pslibrary's, regenerated with an added f projector that was set by agreement with VASP.", "The gap in r²SCAN is usually too narrow, but the 4f levels that are left out, above all Pr's and Tb's, can really lie inside a wide gap, and make the real one narrower still."], "caution": "Some of these results are doubtful; see the notes after them.", "values": {"host_band_gap_eV": 5.77, "stable_charges": [1, -1], "transition_levels": [{"charges": "+1/-1", "above_valence_band_eV": 3.38, "below_conduction_band_eV": 2.39}]}, "structure": {"cell": {"a": 6.754, "c": 12.304}, "sites": [["Er", "8b", 0.1265, 0.3546, 0.1145], ["Ge", "8b", 0.1005, 0.151, 0.6315], ["O", "4a", 0.8041, 0.8041, 0], ["O", "8b", 0.0342, 0.0778, 0.872], ["O", "8b", 0.0645, 0.6623, 0.179], ["O", "8b", 0.1432, 0.3192, 0.2942]], "relaxed_in": "r²SCAN", "starting_structure": "a measured one from the Crystallography Open Database"}, "ground_state": {"method": "r²SCAN", "program": "our DFT code", "energy_above_hull_meV_per_atom": 16, "magnetic_order_without_4f_moments": "none"}, "notes_on_the_results": {"notes": ["VASP then ran HSE06 on three of the defect's structures and on the perfect cell, with the atoms held. Those are the states that were stable in r²SCAN or might become so, and the hybrid hasn't tested any other charge. The valence-band top is the perfect cell's highest level, moved by r²SCAN's step from its k-point to the true top, and the gap of 5.8 eV is HSE06's by our DFT code. The 4f electrons of Er are held in the core, so any band edge, level or trapping that they would bring is left out.", "As the Fermi level rises through the gap, the defect's charge goes from +1 to −1. (+1/−1) lies 3.38 eV above the valence-band top and 2.39 eV below the conduction-band bottom. It takes more than one electron at once (negative U), and there the charge 0 lies 0.14 eV higher.", "Counting from the valence-band top, the study from r²SCAN's energies, in the same gap, has (+1/−1) at 3.43 eV.", "At a charge of +1, it has 6 O at 1.94 to 2.08 Å, where Er had 7 O at 2.20 to 2.52 Å (of which 1 O is now 3.24 Å away). At a charge of −1, it has 4 O at 2.08 to 2.30 Å, where Er had 7 O at 2.20 to 2.52 Å (of which 3 O are now 2.71 to 2.96 Å away).", "HSE06 often makes so wide a gap too narrow, by a few tenths of an eV or, in the widest, by over 2 eV, so levels may lie further from one edge or both than is given, and one just inside the true gap may be missed.", "The remaining notes are on the crystal's structure and ground state.", "The crystal lies 16 meV per atom above another structure of this formula, one built by analogy with a form of Ho₂Ge₂O₇, in space group Fd-3m."], "on_the_method": {"known_error": "This sort of defect wasn't checked systematically, but donors' levels deeper than 0.1 eV were 0.3 eV from measured ones on average, and anion vacancies' 0.5 eV."}}, "run_times": {"this_property": ["Our DFT code, r²SCAN single point (44 atoms, 16 k-points): 27 s on 4 vCPUs (Intel Xeon).", "Our DFT code, HSE06 single point (44 atoms, 8 k-points): 1.7 min on 16 vCPUs (Intel Xeon).", "Our DFT code, r²SCAN single point with band energies (44 atoms, 75 k-points, bands at 4 k-points): 20 s on 16 vCPUs (Intel Xeon).", "Our DFT code, r²SCAN DFPT Γ-point phonons, permittivity and Born charges with their ground state (44 atoms, 16 k-points, 72-point k-mesh for the field's response in a reduced basis): 38 min on 16 vCPUs (Intel Xeon).", "pydefect, finite-size charge corrections, 12 runs: 2 to 3 s each on 4 vCPUs (AMD EPYC), summing to 30 s.", "Its runs, timed or not, include those on the perfect crystal, and the semilocal search for the defect's structures."]}}